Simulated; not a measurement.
{"formula": "CdSiSb2", "space_group": "I-42d", "property": "point defect", "of": {"defect": "Si on Sb's site"}, "method": {"name": "r²SCAN+rVV10 supercell at one k-point, searched from several starting structures in PBEsol, corrected for its size, and set against HSE06's band edges", "program": "VASP 6.6.1, with our DFT code for the band edges and the permittivity, and pydefect 0.10.1 for the correction"}, "notes": ["Charges from +1 to −1 were calculated, in a supercell of 48 atoms whose images lie 11.6 Å apart. There, at one mean-value k-point, away from Γ, VASP relaxed eight defect structures with PBEsol, and then, with r²SCAN+rVV10, the best at each charge that the defect held. A relaxation stops, often at its first step in the second functional, once it is predicted to gain under 4 meV more in the first or 8 meV in the second, and that gain is counted. One that runs out of steps may have up to 50 meV left. The size correction (after Kumagai and Oba) uses a static permittivity of 16.0.", "Only the nearest neighbours are listed, so longer bonds may be left out.", "The remaining notes are on the crystal's structure and ground state.", "Without spin–orbit coupling, a narrow gap in r²SCAN+rVV10 of a compound of Sb, Te, Hg or Tl can be too wide as well as too narrow.", "With spin–orbit coupling a gap in r²SCAN+rVV10 is usually too narrow, so it needn't be nearer the real one than the gap without."], "caution": "Some of these results are doubtful; see the notes after them.", "values": {"host_band_gap_eV": 0.94, "stable_charges": [0, -1], "transition_levels": [{"charges": "0/-1", "above_valence_band_eV": 0.01, "below_conduction_band_eV": 0.93, "kind": "shallow acceptor"}], "formation_energy_with_fermi_level_at_valence_band_top_eV": {"0": 0.94, "-1": 0.95}, "formation_energy_with_fermi_level_in_mid_gap_eV": 0.48, "growth_for_these_energies": {"favours_the_defect": "most", "chemical_potentials_from_elements_at_0_K_eV": {"Si": 0.0, "Sb": 0.0}, "in_equilibrium_with": ["the phases into which the crystal would decompose, in its place", "elemental Sb", "elemental Si"]}}, "structure": {"cell": {"a": 6.318, "c": 11.984}, "sites": [["Cd", "4a", 0, 0, 0], ["Si", "4b", 0, 0, 0.5], ["Sb", "8d", 0.2788, 0.25, 0.125]], "relaxed_in": "r²SCAN+rVV10", "starting_structure": "a calculated one from the Alexandria database"}, "ground_state": {"method": "r²SCAN+rVV10", "program": "our DFT code", "energy_above_hull_meV_per_atom": 79, "magnetic_order": "none"}, "notes_on_the_results": {"notes": ["Aligned by the mean electrostatic potential, HSE06's valence-band top lies 0.16 eV below r²SCAN+rVV10's, and its conduction-band bottom 0.14 eV above r²SCAN+rVV10's, whose gap is 0.64 eV with the supercell's settings. These values leave out spin–orbit coupling, which narrows the ground state's gap by 0.14 eV. Unless it is said below, a deep level stays put while those edges move, so its depth changes by that edge's shift.", "The level (0/−1) is shallow: no deeper state of its hole was found by a search that began in PBEsol, and a hydrogen-like model with a calculated band mass of 0.24 free-electron masses binds it by roughly 0.013 eV.", "At a charge of −1, it has 2 Si at 2.36 Å and 2 Cd at 2.56 Å, where Sb had 2 Si at 2.59 Å and 2 Cd at 2.80 Å.", "These energies put the crystal 79 meV per atom above its competing phases of other formulas, so it is taken as level with them, which narrows the chemical potentials' range or fixes them.", "With the Fermi level at the valence-band top, the formation energy is 1.80 eV at a charge of +1. By these runs that charge is never stable, and in a larger cell the defect may not keep it.", "No growth is in equilibrium with so unstable a crystal. Its own atoms' chemical potentials are on average 0.08 eV higher than those that are used, and one element's may be many times that, which would shift the formation energies, but not the levels."], "on_the_method": {"known_error": "This sort of defect wasn't checked systematically, but donors' levels deeper than 0.1 eV were 0.4 eV from measured ones on average, and anion vacancies' 0.6 eV; formation energies were 0.5 eV off for Schottky and Frenkel pairs, nearly all in halides, and a like calculation of neutral oxygen vacancies was 0.8 eV off."}}, "run_times": {"this_property": ["Our DFT code, r²SCAN single point, 2 runs (8 atoms): 6 s (36 k-points) and 9 s (200 k-points) on 4 vCPUs (AMD EPYC).", "Our DFT code, r²SCAN single point with band energies, 2 runs (8 atoms, 5×5×5 k-mesh): 9 s (bands at 3 k-points) and 19 s (bands at 61 k-points) on 4 vCPUs (AMD EPYC).", "Our DFT code, HSE06 single point with band energies (8 atoms, 75 k-points, bands at 2 k-points): 62 s on 16 vCPUs (AMD EPYC).", "Our DFT code, r²SCAN single point with band energies (8 atoms, 75 k-points, bands at 4 k-points): 15 s on 4 vCPUs (Intel Xeon).", "Our DFT code, r²SCAN DFPT Γ-point phonons, permittivity and Born charges with their ground state (8 atoms, 200 k-points, further k-points of its own for the field's response): 1.9 min on 16 vCPUs (Intel Xeon).", "pydefect, finite-size charge corrections, 7 runs: 2 to 3 s each on 4 vCPUs (AMD EPYC), summing to 18 s.", "Its runs, timed or not, include those on the perfect crystal, and any on an element, but not those behind its hull of competing phases."]}}